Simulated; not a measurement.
{"formula": "CaRhIn", "space_group": "P-62m", "property": "Bader charges", "method": {"name": "r²SCAN, with Bader's analysis of the density", "program": "our DFT code", "known_error": "In our tests on over 100 crystals, our DFT code's and VASP's mean charges of an element differed by 0.01 e in the median, and by about 0.3 e at most, in perchlorates, where our DFT code's match a calculation with all the electrons."}, "notes": ["Sites are numbered by element in the order of the structure's list, and are given only where an element's atoms differ by 0.05 e or more.", "A Bader charge is not an oxidation state: in a salt it's usually smaller, and in an alloy it also counts how the atoms share the space.", "Our own script averages the atoms' charges, and gives any maximum of the density on a bond between two like atoms of a non-metal or metalloid to those atoms.", "Electrons between the atoms, as in an electride, count as an atom's unless the density has a maximum there."], "caution": "The crystal's structure or ground state is in some doubt; see the notes after the results.", "structure": {"cell": {"a": 7.232, "c": 4.287}, "sites": [["Ca", "3f", 0.4127, 0, 0], ["Rh", "1a", 0, 0, 0], ["Rh", "2d", "1/3", "2/3", 0.5], ["In", "3g", 0.7483, 0, 0.5]], "relaxed_in": "r²SCAN", "starting_structure": "a calculated one from the Open Quantum Materials Database"}, "values": {"mean_charges_e": {"Ca": 1.34, "Rh": -1.37, "In": 0.03}, "charges_of_unlike_sites_e": {"Rh1": -1.27, "Rh2": -1.42}, "mean_basin_volumes_Å3": {"Ca": 13.7, "Rh": 27.7, "In": 23.3}}, "ground_state": {"method": "r²SCAN", "program": "our DFT code", "energy_above_hull_meV_per_atom": 27, "magnetic_order": "none"}, "notes_on_the_results": {"notes": ["The remaining notes are on the crystal's structure and ground state.", "The crystal lies 27 meV per atom above another structure of this formula, one from the Materials Project in space group Pnma."]}, "run_times": {"this_property": ["Our DFT code, r²SCAN single point with Bader charges (9 atoms, 588 k-points): 42 s on 4 vCPUs (Intel Xeon)."]}}